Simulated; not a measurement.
{"formula": "NiPo2", "space_group": "P-3m1", "property": "optical response and colour of a metal", "method": {"name": "r²SCAN+rVV10", "program": "dft", "known_error": "In our tests on 21 metals, its reflectance near 633 nm missed the measured one by 4 percentage points in the median, but by 19 to 28 in copper, TiN and AuAl₂, and in an earlier test by 38 in VN."}, "notes": ["The spectrum is that of independent particles, without local fields or spin–orbit coupling. The free electrons' damping isn't calculated, but taken as 0.1 eV. The transitions between bands are smeared by 0.1 eV, and their lifetimes, which would smooth peaks and dips, are left out.", "A reflectance is a flat surface's at normal incidence, and the colour is that of its mirror reflection in daylight. They and ε are means over polarisations. The film is free-standing and has that mean ε, and the sunlight is AM1.5G. The sphere is far smaller than the wavelength, and a value for a range is a mean over photon energy.", "Local fields would change ε most for light polarised perpendicular to its layers.", "The lowest plasmon is taken as the first energy at which ε₁ rises through zero with an ε₂ under 2, or under 5 if that zero is sharp. The strongest peak of energy loss can lie far higher. Over 8 eV ε₁ often grazes zero, so the plasmon can be many eV wide, and another zero could have counted. Its energy hasn't been tested against measurement.", "The remaining notes are on the crystal's structure and ground state.", "Nearly all the compounds of Po from which the hull is built are copies of like elements' compounds, so a missing competing phase is likelier than usual."], "values": {"unscreened_plasma_energy_of_free_electrons_eV": 5.4, "least_unscreened_plasma_energy_over_polarisations_eV": 4.83, "polarisation_of_plasmon_and_onset": "across c", "lowest_plasmon_eV": 17.35, "interband_onset_eV": null, "reflectance_percent": {"450 nm": 55, "550 nm": 69, "633 nm": 72, "650 nm": 72}, "permittivity_at_633_nm": {"ε1": -16, "ε2": 21}, "interband_ε2": {"0.5 eV": 62, "0.75 eV": 45, "1 eV": 34, "1.25 eV": 32, "1.5 eV": 32, "2 eV": 19, "3 eV": 11, "5 eV": 5.2}, "plasmonic_quality_−ε1/ε2_at_633_nm": 0.78, "colour_CIELAB": {"L*": 86, "a*": -1, "b*": 11, "C*": 11}, "sunlight_absorbed_by_an_opaque_piece_percent": 32, "daylight_through_a_10_nm_film_percent": 27, "width_of_hyperbolic_range_eV": 0.0, "absorption_of_a_small_sphere_in_water_um2_per_um3": {"400 to 700 nm": 20, "700 to 1350 nm": 4.0}, "mean_interband_ε2_from_800_to_2500_nm": 38}, "structure": {"cell": {"a": 3.962, "c": 5.57}, "sites": [["Ni", "1a", 0, 0, 0], ["Po", "2d", "1/3", "2/3", 0.2455]], "relaxed_in": "r²SCAN+rVV10", "starting_structure": "a guess, made by putting other elements into another crystal's structure, with its cell estimated from like compounds, by learned potentials and a fit to DFT's volumes"}, "ground_state": {"method": "r²SCAN+rVV10", "program": "dft", "energy_above_hull_meV_per_atom": 0, "magnetic_order": "none"}, "notes_on_the_results": {"notes": ["The free electrons' plasma energy is 5.40 eV (5.7 across c and 4.8 along c). The plasmon is given for light polarised across c, where the crystal conducts best. That polarisation's ε₁ first rises through zero at 4.58 eV, but with an ε₂ of 5.2 that is too damped to count as a plasmon. The lowest zero that is sharp, or has little loss, is the plasmon at 17.35 eV.", "For light polarised across c, the ε₂ of the transitions between bands is already over 1 at 0.3 eV, the lowest energy that is looked at, so no onset is given. A clear window, in which it stays under 1 just above the plasmon, is looked for only where the plasmon lies under 5 eV.", "The absorption of a small sphere of it in water has no strong, clear peak between 0.5 and 5 eV, but rises to 78 μm² per μm³ by 5 eV. The sphere's plasmon needs ε₁ near −3.5 and a small ε₂.", "From 4.59 eV to 5.57 eV, ε₁ is negative for one polarisation and positive for another, and that is the widest of several such stretches. But to count as hyperbolic it has to be larger in size than ε₂ in both, and no such range is 0.05 eV wide. Within that stretch it comes nearest at 5.28 eV, where ε is 1.1 + 6.0i across c and −3.4 + 3.1i along c."]}, "run_times": {"this_property": ["r²SCAN+rVV10 single point with independent-particle optics (3 atoms, 972 k-points, 27 empty bands, k·p interpolation between the k-points): 1.7 min on 4 vCPUs (AMD EPYC)."]}}